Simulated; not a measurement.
{"formula": "CaPbMnCl6", "space_group": "P-31c", "property": "relaxed structure and formation energy", "method": {"name": "r²SCAN+U+rVV10 (U = 1.7 eV on Mn)", "program": "dft", "known_error": "On oxides and halides with a U in our tests, it missed measured formation enthalpies by 0.03 eV per atom and volumes by 2% on average. Its competing phases and elements may have used any of our builds. Put on one zero, their energies agreed within 0.13 meV per atom in nine of ten, but about one magnetic run in fifty ended in another state."}, "notes": ["A learned potential took the relaxation's first steps, and DFT finished it. No distortion of lower symmetry was looked for, except any that an order of spins or orbitals brings, so the crystal may be unstable against one.", "The values with spin–orbit coupling rest on a further run, with no atom moved and the spins started along c. All the others leave it out. In our tests on four compounds of Pb, formation energies lay 0.12 eV per atom below measured enthalpies on average without the coupling, and 0.03 below with it.", "The hull is built from a list of measured and predicted phases of these elements, in the same method. Most of those were relaxed by a learned potential and then loosely by DFT, which in a few left the potential's cell as it was.", "The energies of the metals with a U, and of O₂, F₂ and Cl₂, each have a shift that is fitted to measured formation enthalpies.", "The formation energy is relative to fcc Ca, fcc Pb, Mn's fitted energy and Cl₂'s fitted energy.", "Our list of phases has no other structure of this formula, so none was compared.", "In our tests on five chlorides and bromides, the gap in r²SCAN with a U was up to 1.5 eV too narrow.", "With spin–orbit coupling a gap in r²SCAN+U+rVV10 is usually too narrow, so it needn't be nearer the real one than the gap without.", "r²SCAN+U+rVV10 can choose the wrong magnetic order, or give one to a crystal that really has none."], "structure": {"cell": {"a": 6.768, "c": 12.244}, "sites": [["Ca", "2c", "1/3", "2/3", 0.25], ["Pb", "2b", 0, 0, 0], ["Mn", "2d", "2/3", "1/3", 0.25], ["Cl", "12i", 0.0201, 0.3663, 0.6305]], "relaxed_in": "r²SCAN+U+rVV10 (U = 1.7 eV on Mn)", "before_relaxation": {"source": "a calculated one from the Alexandria database", "space_group": "P-31c", "cell": {"a": 6.823, "c": 12.519}, "sites": [["Ca", "2c", "1/3", "2/3", 0.25], ["Pb", "2b", 0, 0, 0], ["Mn", "2d", "2/3", "1/3", 0.25], ["Cl", "12i", 0.0228, 0.3659, 0.6332]]}}, "values": {"formation_energy_eV_per_atom": -1.889, "energy_above_hull_meV_per_atom": 30, "band_gap_eV": 4.05, "gap_is_direct": true, "least_direct_gap_eV": 4.05, "density_g_per_cm3": 3.52, "volume_Å3_per_atom": 26.98, "magnetic_order": "antiferromagnetic", "kind_of_order_is_decided_in_this_method": true, "net_moment_μB_per_formula_unit": 0.0, "formation_energy_with_spin_orbit_eV_per_atom": -1.853, "band_gap_with_spin_orbit_eV": 3.16, "dimensions_of_bonding": 3, "is_polar": false, "nearest_neighbours_Å": {"Mn–Cl": 2.54, "Ca–Cl": 2.72, "Pb–Cl": 2.89}, "neighbours": {"Ca": "6 Cl at 2.72 Å [CaCl₆ octahedron, angles 81 to 94°]", "Pb": "6 Cl at 2.89 Å [PbCl₆ octahedron]", "Mn": "6 Cl at 2.54 Å [MnCl₆ octahedron]", "Cl": "1 Mn at 2.54 Å, 1 Ca at 2.72 Å and 1 Pb at 2.89 Å"}, "shortest_distances_of_other_pairs_Å": {"Ca–Mn": 3.91}, "lowest_mixture_of_other_formulas": [{"formula": "MnCl2", "space_group": "R-3m", "share_of_atoms": 0.333, "formation_energy_eV_per_atom": -1.635, "structure_is_from": "the Materials Project"}, {"formula": "PbCl2", "space_group": "Pnma", "share_of_atoms": 0.333, "formation_energy_eV_per_atom": -1.389, "structure_is_from": "the Materials Project"}, {"formula": "CaCl2", "space_group": "Pbca", "share_of_atoms": 0.333, "formation_energy_eV_per_atom": -2.734, "structure_is_by_analogy": true}], "energy_above_that_mixture_meV_per_atom": 30}, "notes_on_the_results": {"notes": ["The lowest orders that were compared lie within 1 meV per magnetic atom of each other, so in this method the crystal would order only below about 10 K, if at all, unless other pairs of spins couple more strongly.", "Through its 6 Cl, Ca shares edges with 3 Mn, and corners with 6 Pb. Through its 6 Cl, Pb shares corners with 6 Ca and 6 Mn. Through its 6 Cl, Mn shares edges with 3 Ca, and corners with 6 Pb.", "The CaCl₂ in the mixture lies 10 meV per atom below a measured form, which is in space group Pnnm (COD 1011280).", "Occupations of the d shells' natural orbitals, out of 1 for each spin, with U = 1.7 eV on Mn: Mn, majority 1.00 × 3, 0.99 × 2 and minority 0.09 × 2, 0.02 × 3.", "The band gap is direct, at a point near k = (0.33, 0.33, 0.47). Here k is in the reciprocal axes of the conventional cell."]}, "run_times": {"relaxation_and_ground_state": ["The learned potential PET-OMat, first guess at the structure, which DFT may not use (18 atoms): 8 s on 4 vCPUs (Intel Xeon).", "r²SCAN+U+rVV10 single point, 4 runs (18 atoms, spin-polarised): from 26 s to 37 s (both of those: 18 k-points, light settings) on 4 vCPUs (Intel Xeon), summing to 2.1 min.", "r²SCAN+U+rVV10 single point, 6 runs (spin-polarised): from 15 s (18 atoms, 108 k-points) to 36 s (36 atoms, 16 k-points, light settings) on 16 vCPUs (Intel Xeon), summing to 2.1 min.", "r²SCAN+U+rVV10 relaxation (18 atoms, 32 k-points, spin-polarised, 5 steps): 12 s on 16 vCPUs (Intel Xeon).", "r²SCAN+U+rVV10 single point with band energies, 3 runs (18 atoms, spin-polarised): from 25 s (108 k-points, bands at 8 k-points) to 43 s (108 k-points, bands at 25 k-points) on 16 vCPUs (Intel Xeon), summing to 93 s.", "r²SCAN+U+rVV10+SOC single point with band energies, 2 runs (18 atoms, 18 k-points): 30 s (with a search for the band edges over many further k-points) and 46 s (bands at 11 k-points) on 16 vCPUs (Intel Xeon).", "Together these used 92 vCPU-minutes."]}}